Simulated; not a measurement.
{"formula": "InGa7N8", "space_group": "Cm", "property": "core-level shift in X-ray photoemission", "of": {"line": "In 3d", "reference": "indium, in space group 139"}, "method": {"name": "r²SCAN without spin–orbit coupling, with a core electron taken out of one atom in a supercell of 64 atoms, and the valence electrons relaxed (ΔSCF). Our own script subtracts the reference crystal's result", "program": "VASP 6.6.1, with our DFT code and pydefect 0.10.1 for a charged supercell's images", "known_error": "In our tests on 31 lines of mostly covalent crystals with a gap and no oxygen or halogen, it missed the measured shifts by 0.3 eV on average, usually too high, and by about 0.9 in diamond, AlN and ZnS, while in ionic oxides most shifts were about 1 eV too high."}, "notes": ["The hole leaves the supercell charged. The screening part includes a correction of +0.40 eV for its periodic images, with the electrons' permittivity of 5.6 to 5.8 that our DFT code gives in r²SCAN.", "Counted from the valence band's top, as the known error's measurements of such crystals are too, a shift tells as much of that top as of the atom's charge. Counted from the Fermi level, as most spectra are, the line would lie higher by up to that top's real distance from the conduction band. The top is r²SCAN's, whose error differs between kinds of state, so a small shift between two crystals with unlike tops may be the functional's.", "A positive shift is a higher binding energy than the reference's. The initial-state part is from the level's depth in the ground state, and the screening part is positive where the hole is screened less well than in the reference. Satellites, vibrations and surfaces are left out.", "The level's depth is from the crystal's own cell, and the screening part from two runs of the supercell with the same settings, with the hole and without. There the hole's atom is a species of its own, and the others may have softer PAW files.", "The reference was calculated at its measured structure.", "The remaining notes are on the crystal's structure and ground state.", "The gap in r²SCAN is typically 20 to 30% too narrow, by our tests."], "values": {"binding_energy_from_the_valence_band_top_eV": 442.91, "binding_energy_shift_eV": -0.99, "initial_state_part_eV": -2.21, "screening_part_eV": 1.22, "counted_from": "the valence band's top", "reference_counted_from": "the Fermi level"}, "structure": {"cell": {"a": 10.509, "b": 6.455, "c": 7.669, "beta": 133.15}, "sites": [["In", "2a", 0, 0, 0], ["Ga", "2a", 0.0865, 0, 0.6668], ["Ga", "2a", 0.501, 0, 0.0054], ["Ga", "2a", 0.578, 0, 0.6665], ["Ga", "4b", 0.2498, 0.2524, 0.5026], ["Ga", "4b", 0.3363, 0.2496, 0.1729], ["N", "2a", 0.2018, 0, 0.0009], ["N", "2a", 0.2747, 0, 0.6686], ["N", "2a", 0.69, 0, 0.0039], ["N", "2a", 0.7544, 0, 0.6489], ["N", "4b", 0.0246, 0.2636, 0.1807], ["N", "4b", 0.4376, 0.2522, 0.5038]], "relaxed_in": "r²SCAN", "starting_structure": "an ordered model of a disordered alloy, made by putting other elements into a structure from the Materials Project or the Crystallography Open Database and relaxing it with the learned potential PET-OMat"}, "ground_state": {"method": "r²SCAN", "program": "our DFT code", "energy_above_hull_meV_per_atom": 30, "magnetic_order": "none"}, "run_times": {"this_property": ["Our DFT code, r²SCAN DFPT permittivity and Born charges with their ground state (16 atoms, 100 k-points, further k-points of its own for the field's response): 80 s on 16 vCPUs (AMD EPYC).", "pydefect, image-charge correction: 1 s on 4 vCPUs (Intel Xeon).", "Its runs, timed or not, include those on its reference."]}}